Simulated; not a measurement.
{"formula": "CsCeCdS3", "space_group": "Cmcm", "property": "relaxed structure and formation energy", "method": {"name": "r²SCAN+rVV10", "program": "dft", "known_error": "On compounds with a large volume per atom in our tests, it missed measured formation enthalpies by 0.06 eV per atom and volumes by 1.7% on average. Its competing phases and elements may have used any of our builds. Put on one zero, their energies agreed within 0.13 meV per atom in nine of ten, but about one magnetic run in fifty ended in another state."}, "notes": ["A learned potential took the relaxation's first steps, and DFT finished it. No distortion of lower symmetry was looked for, except any that an order of spins or orbitals brings, so the crystal may be unstable against one.", "The hull is built from a list of measured and predicted phases of these elements, in the same method. Most of those were relaxed by a learned potential and then loosely by DFT, which in a few left the potential's cell as it was.", "A label such as S1 counts that element's sites, in the structure's order.", "The formation energy is relative to bcc Cs, fcc Ce, hcp Cd and orthorhombic S₈.", "Our list of phases has no other structure of this formula, so none was compared.", "r²SCAN leaves the 4f electron of trivalent Ce at the Fermi level, which can make an insulator a metal. A partly filled 4f shell has several states in r²SCAN, and a calculation can end in one that is up to 0.1 eV per atom above the lowest.", "Its gap is called direct or indirect in the zone of the magnetic cell, which is twice as large as the crystal's primitive cell and folds its bands.", "r²SCAN+rVV10 can choose the wrong magnetic order, or give one to a crystal that really has none.", "The moment on Ce is the spin alone, without the orbital moment, which opposes the spin and is usually larger."], "caution": "Some of these results are doubtful; see the notes after them.", "values": {"formation_energy_eV_per_atom": -1.684, "energy_above_hull_meV_per_atom": 0, "cohesive_energy_eV_per_atom": 4.3, "band_gap_eV": 1.08, "gap_is_direct": true, "least_direct_gap_eV": 1.08, "density_g_per_cm3": 4.45, "volume_Å3_per_atom": 29.94, "magnetic_order": "antiferromagnetic", "kind_of_order_is_decided_in_this_method": true, "net_moment_μB_per_formula_unit": 0.0, "dimensions_of_bonding": 3, "is_polar": false, "nearest_neighbours_Å": {"Cd–S": 2.49, "Ce–S": 2.87, "Cs–S": 3.51}, "neighbours": {"Cs": "8 S (2 at 3.51, 4 at 3.72 and 2 at 3.82 Å)", "Ce": "6 S (4 at 2.87 and 2 at 2.90 Å) and 4 Cd at 3.55 Å [CeS₆ octahedron, angles 84 to 96°]", "Cd": "4 S (2 at 2.49 and 2 at 2.60 Å) and 4 Ce at 3.55 Å [CdS₄ tetrahedron, angles 106 to 122°]", "S1": "2 Cd at 2.60 Å (110° apart), 2 Ce at 2.90 Å and 2 Cs at 3.51 Å", "S2": "1 Cd at 2.49 Å, 2 Ce at 2.87 Å and 3 Cs (2 at 3.72 and 1 at 3.82 Å)"}, "shortest_distances_of_other_pairs_Å": {"Cs–Cd": 3.95}, "lowest_mixture_of_other_formulas": [{"formula": "CsCeS2", "space_group": "P6_3/mmc", "share_of_atoms": 0.667, "formation_energy_eV_per_atom": -2.132, "structure_is_by_analogy": true}, {"formula": "CdS", "space_group": "P6_3mc", "share_of_atoms": 0.333, "formation_energy_eV_per_atom": -0.786, "structure_is_from": "the Materials Project"}], "energy_above_that_mixture_meV_per_atom": -1}, "structure": {"cell": {"a": 4.269, "b": 15.203, "c": 11.074}, "sites": [["Cs", "4c", 0, 0.2603, 0.25], ["Ce", "4a", 0, 0, 0], ["Cd", "4c", 0, 0.5414, 0.25], ["S", "4c", 0, 0.9439, 0.25], ["S", "8f", 0, 0.3795, 0.5533]], "relaxed_in": "r²SCAN+rVV10", "before_relaxation": {"source": "a calculated one from the Open Quantum Materials Database", "space_group": "Cmcm", "cell": {"a": 4.284, "b": 15.751, "c": 11.175}, "sites": [["Cs", "4c", 0, 0.2575, 0.25], ["Ce", "4a", 0, 0, 0], ["Cd", "4c", 0, 0.5372, 0.25], ["S", "4c", 0, 0.9401, 0.25], ["S", "8f", 0, 0.3819, 0.5566]]}}, "notes_on_the_results": {"notes": ["Through its 6 S, Ce shares edges with 2 Ce and 4 Cd, and corners with 2 Ce (Ce–S–Ce 146°). Through its 4 S, Cd shares edges with 4 Ce, and corners with 2 Cd (Cd–S–Cd 110°). That count leaves out Cs.", "Beside the open 4f shell of trivalent Ce, the gap in r²SCAN+rVV10 usually opens at the 4f levels, and one of this size was typically a third of HSE06's in our tests."]}, "run_times": {"relaxation_and_ground_state": ["The learned potential PET-MAD, first guess at the structure, which DFT may not use (12 atoms): 8 s on 4 vCPUs (AMD EPYC).", "r²SCAN+rVV10 single point, 3 runs (12 atoms, spin-polarised): from 42 s (48 k-points, light settings) to 2.3 min (24 k-points) on 4 vCPUs, summing to 3.7 min.", "r²SCAN+rVV10 single point, 8 runs (spin-polarised): from 29 s (12 atoms, 48 k-points, light settings) to 1.7 min (12 atoms, 160 k-points) on 16 vCPUs (Intel Xeon), summing to 6.7 min.", "r²SCAN+rVV10 relaxation (12 atoms, 81 k-points, spin-polarised, 6 steps): 3.9 min on 16 vCPUs (Intel Xeon).", "r²SCAN+rVV10 single point (12 atoms, 48 k-points, light settings): 18 s on 4 vCPUs (Intel Xeon).", "r²SCAN+rVV10 single point, 4 runs (24 atoms, spin-polarised): from 25 s (24 k-points, light settings) to 47 s (72 k-points) on 16 vCPUs (Intel Xeon), summing to 2.2 min.", "r²SCAN+rVV10 single point with band energies, 2 runs (24 atoms, 72 k-points, spin-polarised): 84 s (bands at 68 k-points) and 2.3 min (bands at 53 k-points) on 16 vCPUs (Intel Xeon).", "Together these used 4.7 vCPU-hours."]}}